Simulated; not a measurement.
{"formula": "ScRhO3", "space_group": "Pnma", "property": "electric field gradients and quadrupole couplings", "method": {"name": "r²SCAN", "program": "dft", "known_error": "In our tests on 74 crystals, 83 quadrupole couplings of various elements lay typically 10% from the measured ones, and within 25% four times in five, though small ones can be far off."}, "notes": ["The gradients are for atoms at rest. Vzz is the tensor's principal value of largest size. A coupling is the size of eQVzz/h, for the isotope's tabulated quadrupole moment Q (Stone, IAEA, INDC(NDS)-0833, 2021). A site's number counts its element's sites in the structure's order.", "The remaining notes are on the crystal's structure and ground state.", "In our tests on compounds of Rh, Ir, Pd, Pt or Au with oxygen or a halogen, the gap in r²SCAN was typically 30 to 50% narrower than HSE06's, which may itself be too wide."], "caution": "The crystal's structure or ground state is in some doubt; see the notes after the results.", "values": {"sites": {"Sc": {"Vzz_1e21_V_per_m2": -5.38, "asymmetry": 0.59, "Vzz_axis": "at 40° to its shortest bond (to O)", "isotope": "45Sc", "quadrupole_coupling_size_MHz": 28.6, "highest_NQR_line_MHz": 5.9}, "Rh": {"Vzz_1e21_V_per_m2": -3.47, "asymmetry": 0.7}, "O1": {"Vzz_1e21_V_per_m2": 8.68, "asymmetry": 0.58, "isotope": "17O", "quadrupole_coupling_size_MHz": 5.37, "highest_NQR_line_MHz": 1.52}, "O2": {"Vzz_1e21_V_per_m2": 9.58, "asymmetry": 0.5, "isotope": "17O", "quadrupole_coupling_size_MHz": 5.93, "highest_NQR_line_MHz": 1.7}}}, "structure": {"cell": {"a": 5.48, "b": 7.48, "c": 5.061}, "sites": [["Sc", "4c", 0.082, 0.25, 0.4653], ["Rh", "4a", 0, 0, 0], ["O", "4c", 0.4304, 0.25, 0.6536], ["O", "8d", 0.1857, 0.5768, 0.6751]], "relaxed_in": "r²SCAN", "starting_structure": "a calculated one from the Materials Project"}, "ground_state": {"method": "r²SCAN", "program": "dft", "energy_above_hull_meV_per_atom": 22, "magnetic_order": "none"}, "notes_on_the_results": {"notes": ["The remaining notes are on the crystal's structure and ground state.", "Another structure of this formula, one from the Materials Project in space group P2_1/c, lies 20 meV per atom below the crystal."]}, "run_times": {"this_property": ["r²SCAN single point with electric field gradients (20 atoms, 200 k-points): 21 s on 4 vCPUs (AMD EPYC)."]}}